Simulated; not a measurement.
{"formula": "C14H10F2N2", "space_group": "P2_1/c", "property": "band gap under pressure", "method": {"name": "r²SCAN+rVV10, from cells of slightly less and more volume with the shape and atoms relaxed, at 0 K", "program": "dft", "known_error": "In our tests of r²SCAN on nine mostly stiff crystals without moments, the gap's dE/d ln V was on average 1.0 eV from the measured one and its dE/dP 7 meV per GPa, though a soft crystal's error per GPa can be many times that."}, "notes": ["Its molecules, chains or layers are only weakly bound to one another, so the modulus, and any slope per GPa, is rough.", "The remaining notes are on the crystal's structure and ground state.", "In a crystal of molecules, the gap in r²SCAN+rVV10 was typically 35 to 45% narrower than by G₀W₀ in our tests."], "structure": {"cell": {"a": 3.684, "b": 13.521, "c": 10.727, "beta": 90.34}, "sites": [["C", "4e", 0.0641, 0.1695, 0.2648], ["C", "4e", 0.107, 0.2298, 0.7848], ["C", "4e", 0.1842, 0.1061, 0.3573], ["C", "4e", 0.2731, 0.1939, 0.8936], ["C", "4e", 0.3223, 0.0882, 0.9084], ["C", "4e", 0.3457, 0.1382, 0.4671], ["C", "4e", 0.3924, 0.2387, 0.4842], ["H", "4e", 0.0601, 0.64, 0.3193], ["H", "4e", 0.0127, 0.1777, 0.7148], ["H", "4e", 0.2139, 0.0399, 0.8356], ["H", "4e", 0.4342, 0.0851, 0.5364], ["H", "4e", 0.4782, 0.7335, 0.4321], ["N", "4e", 0.4913, 0.0511, 0.0028], ["F", "4e", 0.1408, 0.0074, 0.3406]], "relaxed_in": "r²SCAN+rVV10", "starting_structure": "a measured one from the Crystallography Open Database"}, "values": {"gap_slope_with_pressure_meV_per_GPa": -126, "gap_slope_with_log_volume_eV": 1.55, "least_direct_gap_slope_with_log_volume_eV": 1.55, "hydrostatic_bulk_modulus_GPa": 12.2}, "ground_state": {"method": "r²SCAN+rVV10", "program": "dft", "energy_above_hull_meV_per_atom": 338, "band_gap_eV": 2.41, "magnetic_order": "none"}, "notes_on_the_results": {"notes": ["With 2% less and more volume (steps of 0.02 in ln V), and the shape and atoms relaxed, the pressure changes by +0.27 and −0.22 GPa, which is a bulk modulus of 12.2 GPa. Each 1% of volume changes a by 0.47%, b by 0.15% and c by 0.38%, and the angles too.", "The r²SCAN+rVV10 gap changes by −32 meV when squeezed and by +30 meV when stretched, so dE/d ln V is 1.55 eV and dE/dP is −126.4 meV per GPa.", "The gap stays direct, so the least direct gap has nearly the same slope.", "The remaining notes are on the crystal's structure and ground state.", "Its volume ends 8% smaller than in the measured structure from which it began. The calculation leaves out thermal and zero-point expansion."]}, "run_times": {"this_property": ["r²SCAN+rVV10 relaxation in a fixed cell, 9 runs (56 atoms, 90 k-points): from 26 s (2 steps) to 96 s (10 steps) on 16 vCPUs (Intel Xeon), summing to 8.6 min.", "r²SCAN+rVV10 single point with band energies, 3 runs (56 atoms, 20 k-points, bands at 27 k-points): 17 to 25 s each on 16 vCPUs (Intel Xeon), summing to 60 s.", "Together these used 2.6 vCPU-hours."]}}